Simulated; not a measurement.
{"formula": "ZnBeTe2", "space_group": "P-4m2", "property": "second-order optical susceptibility", "method": {"name": "r²SCAN perturbation theory to third order, for the electrons at low frequency with the ions held, on the structure from r²SCAN+rVV10", "program": "The DFT code, with our own scripts for the figures over directions", "known_error": "In our tests on 17 crystals with gaps over 1.5 eV in r²SCAN, a main entry was typically 15% from the one measured with infrared light and at worst 3 times it, in NaNO₂, and small entries were far rougher."}, "notes": ["The response has local fields but no excitons, and keeps r²SCAN's own gap, which is about 2.1 eV on its k-mesh, though a mesh can miss the band edges.", "d is half of χ⁽²⁾, in Voigt's notation with x, y and z along a, b and c. Symmetry, and Kleinman's at low frequency, gives the entries that aren't listed, and all change sign in the inverted crystal.", "A powder's d is Kurtz and Perry's root mean square over orientations, which ignores phase matching. The largest d is a size, without its sign.", "Miller's ratio is the powder's d over the cube of the mean linear susceptibility.", "A direction in square brackets is a lattice vector's.", "The values leave out spin–orbit coupling.", "The remaining notes are on the crystal's structure and ground state.", "The gap in r²SCAN+rVV10 is typically 20 to 30% too narrow, by our tests.", "With spin–orbit coupling a gap in r²SCAN+rVV10 is usually too narrow, so it needn't be nearer the real one than the gap without."], "structure": {"cell": {"a": 4.132, "c": 5.899}, "sites": [["Zn", "1a", 0, 0, 0], ["Be", "1c", 0.5, 0.5, 0.5], ["Te", "2g", 0, 0.5, 0.2703]], "relaxed_in": "r²SCAN+rVV10", "starting_structure": "a calculated one, made by putting other elements into a structure from the Materials Project or the Crystallography Open Database and relaxing it with the learned potential PET-OMat"}, "values": {"powder_d_pm_per_V": 19.5, "largest_d_with_pump_and_harmonic_polarised_alike_pm_per_V": 26.6, "light_polarised_for_that_d": "along [201]", "d_pm_per_V": {"d31": -23.1}, "refractive_indices_for_light_polarised": {"across c": 2.707, "along c": 2.723}, "miller_ratio_pm_per_V": 0.076}, "ground_state": {"method": "r²SCAN+rVV10", "program": "dft", "energy_above_hull_meV_per_atom": 18, "magnetic_order": "none"}, "run_times": {"this_property": ["r²SCAN DFPT Raman tensors and χ⁽²⁾ with their ground state (4 atoms, 144 k-points, 700-point k-mesh for the density and further k-points of its own for the field's response): 2.8 min on 16 vCPUs (Intel Xeon)."]}}